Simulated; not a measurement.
{"formula": "PbAu2Cl8", "space_group": "I422", "property": "relaxed structure and formation energy", "method": {"name": "r²SCAN+rVV10", "program": "our DFT code"}, "notes": ["A learned potential took the relaxation's first steps, and DFT finished it. No distortion of lower symmetry was looked for, except any that an order of spins or orbitals brings, so the crystal may be unstable against one.", "The values with spin–orbit coupling rest on a further run, with no atom moved. All the others leave it out. In our tests on six compounds, our DFT code and VASP differed by 0.01 eV per atom on average in the coupling's effect on the formation energy.", "The hull is built from a list of measured and predicted phases of these elements, in the same method. Most of those were relaxed by a learned potential and then loosely by DFT, which in a few left the potential's cell as it was.", "In our tests the cohesive energies of 22 transition metals missed by 0.4 eV per atom on average, and a compound carries its elements' errors in proportion.", "Without spin–orbit coupling, which lowers free atoms of Tl, Pb, Bi and Po, the cohesive energy is too high.", "The formation energy is relative to fcc Pb, fcc Au and Cl₂ molecules.", "Our list of phases has no other structure of this formula, so none was compared.", "In our tests on compounds of Rh, Ir, Pd, Pt or Au with oxygen or a halogen, the gap in r²SCAN+rVV10 was typically 30 to 50% narrower than HSE06's, which may itself be too wide."], "structure": {"cell": {"a": 6.87, "c": 12.326}, "sites": [["Pb", "2a", 0, 0, 0], ["Au", "4d", 0, 0.5, 0.25], ["Cl", "16k", 0.1639, 0.3236, 0.6199]], "relaxed_in": "r²SCAN+rVV10", "before_relaxation": {"source": "a calculated one from the Open Quantum Materials Database", "space_group": "I422", "cell": {"a": 7.003, "c": 12.51}, "sites": [["Pb", "2a", 0, 0, 0], ["Au", "4d", 0, 0.5, 0.25], ["Cl", "16k", 0.1651, 0.3279, 0.6204]]}}, "values": {"formation_energy_eV_per_atom": -0.746, "energy_above_hull_meV_per_atom": 0, "cohesive_energy_eV_per_atom": 2.68, "band_gap_eV": 1.41, "gap_is_direct": false, "least_direct_gap_eV": 1.59, "density_g_per_cm3": 5.05, "volume_Å3_per_atom": 26.45, "magnetic_order": "none", "formation_energy_with_spin_orbit_eV_per_atom": -0.727, "band_gap_with_spin_orbit_eV": 1.39, "least_direct_gap_with_spin_orbit_eV": 1.57, "dimensions_of_bonding": 3, "is_polar": false, "nearest_neighbours_Å": {"Au–Cl": 2.3, "Pb–Cl": 3.0}, "neighbours": {"Pb": "8 Cl at 3.00 Å [PbCl₈ square antiprism]", "Au": "4 Cl at 2.30 Å [AuCl₄ square]", "Cl": "1 Au at 2.30 Å and 1 Pb at 3.00 Å (Au–Cl–Pb 120°)"}, "lowest_mixture_of_other_formulas": [{"formula": "AuCl3", "space_group": "P2_1/c", "share_of_atoms": 0.727, "formation_energy_eV_per_atom": -0.454, "structure_is_from": "the Materials Project"}, {"formula": "PbCl2", "space_group": "Pnma", "share_of_atoms": 0.273, "formation_energy_eV_per_atom": -1.464, "structure_is_from": "the Materials Project"}], "energy_above_that_mixture_meV_per_atom": -16}, "notes_on_the_results": {"notes": ["Through its 8 Cl, Pb shares corners with 8 Au. Through its 4 Cl, Au shares corners with 4 Pb.", "The relaxed crystal is itself among the listed phases, one from OQMD.", "No moments survive from a start with parallel spins.", "The band gap is indirect, from the zone-boundary point k = (0.5, 0.5, 0.5) to Γ. The least direct gap lies at the zone-boundary point k = (0.5, 0.5, 0). Here k is in the reciprocal axes of the conventional cell."], "on_the_method": {"known_error": "On compounds with a large volume per atom in our tests, it missed measured formation enthalpies by 0.06 eV per atom and volumes by 1.7% on average. Its competing phases and elements may have used any of our builds. Put on one zero, their energies agreed within 0.13 meV per atom in nine of ten, but about one magnetic run in fifty ended in another state."}}, "run_times": {"relaxation_and_ground_state": ["The learned potential PET-MAD, first guess at the structure, which DFT may not use (11 atoms): 10 s on 4 vCPUs (Intel Xeon).", "Our DFT code, r²SCAN+rVV10 single point, 2 runs (11 atoms): 10 s (3×3×3 k-mesh) and 19 s (32 k-points, spin-polarised) on 4 vCPUs (Intel Xeon).", "Our DFT code, r²SCAN+rVV10 relaxation (11 atoms, 32 k-points, 6 steps): 18 s on 4 vCPUs (Intel Xeon).", "Our DFT code, r²SCAN+rVV10 relaxation (11 atoms, 147 k-points, 2 steps): 7 s on 16 vCPUs (AMD EPYC).", "Our DFT code, r²SCAN+rVV10 single point with band energies, 4 runs (11 atoms, 32 k-points): from 12 s to 17 s (both of those: bands at 11 k-points) on 4 vCPUs, summing to 56 s.", "Our DFT code, r²SCAN+rVV10+SOC single point with band energies (11 atoms, 3×3×3 k-mesh, bands at 11 k-points): 12 s on 16 vCPUs (AMD EPYC).", "Together these used 13 vCPU-minutes."]}}